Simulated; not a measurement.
{"material": "amorphous Pr₀.₉Hf₀.₁O₁.₅₅ on InGaAs₂", "family": "amorphous insulators on silicon, germanium and other cubic channels", "design": {"channel": "InGaAs2", "host": "Pr", "guest": "Hf", "share": 0.1, "nitrogen": 0}, "what": "one periodic stack of amorphous Pr₀.₉Hf₀.₁O₁.₅₅ and InGaAs₂(001), with two interfaces", "formula": "Ga24Hf5In24Pr46As40O91", "method": "A stack is periodic, with two abrupt interfaces on InGaAs₂(001), and has no native oxide, interlayer, hydrogen or fixed charge. Both of the channel's faces end in Ga and In. The insulator has just enough extra anions to take the electrons of the faces' cut bonds. The channel is an unstrained, ordered cell of eight atoms, and not a random alloy. The insulator was melted and quenched between the faces by the learned potential PET-MAD, with every mass set to 25 u, under restraints that keep the channel whole, its back bonds free of anions, the anions apart and the film unpolarised. Then r²SCAN relaxed it for up to about eight steps at one k-point, with the channel's inner planes held, and lined up the two sides by the potentials at their atoms. The insulator's edges are medians over 6 cells of the glass alone, which PET-MAD quenched and r²SCAN relaxed. They are from PBE0 with 1/ε∞ of exact exchange, in one snapshot of PET-MAD's zero-point and 300 K vibrations. The channel's edges are HSE06's at r²SCAN's lattice, with the valence edge raised as spin–orbit coupling raises r²SCAN's. The code is our DFT code, but for the channel's lattice and spin–orbit shift and the glass's ε∞, which are VASP's.", "check_against_measurements": {"summary": "This method failed its check, against internal photoemission from one group on 12 channels and photoemission from seven groups on silicon. Between channels, a change in the insulator's conduction edge over the channel's valence edge was 0.68 eV off (root mean square), where 0.5 was allowed and predicting no change gives 0.70. A change of insulator was 0.69 eV off for electrons, against 0.64, and 0.87 for holes, against 0.92. Without silica, both were about twice as far off as predicting no change. Against internal photoemission, the conduction edges of insulators other than silica lay 0.5 eV too low on silicon, on average, and 0.5 eV too high on germanium. Barriers for holes were 0.7 eV too high on average, and Al₂O₃'s and HfO₂'s on silicon 0.9 to 2.3 eV too high. Nine of the alloy channels weren't compared, SiGe among them. The channel's gap, which the barrier for electrons subtracts, is unchecked, as are the density, the permittivity and the bonds.", "properties": {}}, "known_limit": "Where our DFT code holds a lanthanide's 4f shell in the core, it uses pslibrary's PAW files with an added f projector. That projector was set by agreement with VASP, so a repeat in VASP isn't wholly independent.", "caveats": ["The potential feels no long-range field, and it sets where the ions near the interface end up, and so the interface's dipole. Melting eight pairs again in r²SCAN moved their mean barriers by up to 0.7 eV, and the standard errors leave that out.", "A stack has a gap if r²SCAN gives it over 0.3 eV at its one k-point. The others are averaged in, and the mean is unsound if they are the majority.", "The learned potential treated Pr as La. DFT has Pr with its 4f shell in the core, so the edges leave out any 4f levels.", "By our own rule, a cell is partly crystallised if its cations' strongest Bragg peak is over half a perfect crystal's. Glassy ones have 0.15 to 0.4 of it, and some lie between.", "The hybrid's gaps of these glasses can miss those of real films by about 2 eV either way. Silica's is 9.9 eV against a measured 8.9 (Afanas'ev and Stesmans, 2000)."], "this_stack": {"electron_barrier_ev": 2.293, "hole_barrier_ev": 2.028, "r2scan_gap_at_one_k_point_ev": 1.503}, "mean_of_all_stacks": {"electron_barrier_ev": 2.492, "hole_barrier_ev": 1.83, "percent_with_a_gap": 100.0}, "partly_crystallised": false, "strongest_bragg_peak_of_the_cations": 0.248, "mean_atom_of_the_channel_faces": {"bonds_to_insulator_anions": 2.0, "bonds_to_insulator_cations": 0.062, "bonds_along_the_face": 0.0, "share_with_under_four_bonds": 0.125}, "largest_force_left_ev_angstrom": 0.729, "quench_ps": 13.8, "structure_from_learned_potential": {"lattice_angstrom": [[11.782, 0.0, 0.0], [0.0, 11.782, 0.0], [0.0, 0.0, 34.453]], "sites_fractional": [["Ga", 0.966, 0.9925, 0.4365], ["In", 0.2491, 0.2619, 0.4233], ["Ga", 0.0113, 0.5285, 0.4333], ["In", 0.2213, 0.7151, 0.4166], ["Ga", 0.5163, 0.0374, 0.4324], ["In", 0.7416, 0.2379, 0.4216], ["Ga", 0.4953, 0.4556, 0.4293], ["In", 0.7652, 0.7713, 0.4334], ["As", 0.0995, 0.3808, 0.3874], ["As", 0.3854, 0.1288, 0.3845], ["As", 0.1061, 0.8839, 0.3901], ["As", 0.3983, 0.6169, 0.3889], ["As", 0.6182, 0.3722, 0.3804], ["As", 0.8893, 0.1187, 0.3839], ["As", 0.6068, 0.876, 0.3919], ["As", 0.8859, 0.6355, 0.388], ["Ga", 0.9982, 0.2492, 0.3418], ["In", 0.2491, 0.9992, 0.3431], ["Ga", 0.9999, 0.7532, 0.3424], ["In", 0.25, 0.498, 0.3437], ["Ga", 0.4978, 0.2481, 0.3399], ["In", 0.7436, 0.994, 0.344], ["Ga", 0.5018, 0.7525, 0.3442], ["In", 0.7565, 0.5074, 0.3422], ["As", 0.1151, 0.125, 0.2992], ["As", 0.385, 0.375, 0.2992], ["As", 0.1151, 0.625, 0.2992], ["As", 0.385, 0.875, 0.2992], ["As", 0.6151, 0.125, 0.2992], ["As", 0.885, 0.375, 0.2992], ["As", 0.6151, 0.625, 0.2992], ["As", 0.885, 0.875, 0.2992], ["Ga", 0.0, 0.0, 0.2565], ["In", 0.25, 0.25, 0.2565], ["Ga", 0.0, 0.5, 0.2565], ["In", 0.25, 0.75, 0.2565], ["Ga", 0.5, 0.0, 0.2565], ["In", 0.75, 0.25, 0.2565], ["Ga", 0.5, 0.5, 0.2565], ["In", 0.75, 0.75, 0.2565], ["As", 0.1151, 0.375, 0.2137], ["As", 0.385, 0.125, 0.2137], ["As", 0.1151, 0.875, 0.2137], ["As", 0.385, 0.625, 0.2137], ["As", 0.6151, 0.375, 0.2137], ["As", 0.885, 0.125, 0.2137], ["As", 0.6151, 0.875, 0.2137], ["As", 0.885, 0.625, 0.2137], ["Ga", 0.0, 0.25, 0.171], ["In", 0.25, 0.0, 0.171], ["Ga", 0.0, 0.75, 0.171], ["In", 0.25, 0.5, 0.171], ["Ga", 0.5, 0.25, 0.171], ["In", 0.75, 0.0, 0.171], ["Ga", 0.5, 0.75, 0.171], ["In", 0.75, 0.5, 0.171], ["As", 0.1151, 0.125, 0.1282], ["As", 0.385, 0.375, 0.1282], ["As", 0.1151, 0.625, 0.1282], ["As", 0.385, 0.875, 0.1282], ["As", 0.6151, 0.125, 0.1282], ["As", 0.885, 0.375, 0.1282], ["As", 0.6151, 0.625, 0.1282], ["As", 0.885, 0.875, 0.1282], ["Ga", 0.9982, 0.0031, 0.0858], ["In", 0.2508, 0.2505, 0.0832], ["Ga", 0.0025, 0.4973, 0.0838], ["In", 0.2566, 0.7445, 0.0855], ["Ga", 0.5035, 0.9982, 0.0846], ["In", 0.7529, 0.25, 0.0826], ["Ga", 0.5021, 0.5007, 0.0848], ["In", 0.7546, 0.7461, 0.0846], ["As", 0.1227, 0.3814, 0.0383], ["As", 0.3885, 0.1223, 0.0392], ["As", 0.1168, 0.8736, 0.0468], ["As", 0.3915, 0.6249, 0.0415], ["As", 0.6211, 0.3844, 0.0389], ["As", 0.8881, 0.1222, 0.04], ["As", 0.6266, 0.8796, 0.0436], ["As", 0.8867, 0.6187, 0.0394], ["Ga", 0.0178, 0.2337, 0.9979], ["In", 0.2279, 0.0087, 0.0019], ["Ga", 0.0032, 0.757, 0.0017], ["In", 0.2771, 0.4921, 0.9929], ["Ga", 0.4966, 0.2645, 0.9981], ["In", 0.772, 0.9772, 0.9932], ["Ga", 0.5195, 0.7504, 0.0012], ["In", 0.7262, 0.5335, 0.9919], ["O", 0.0839, 0.34, 0.8727], ["Pr", 0.7575, 0.494, 0.8731], ["Pr", 0.7509, 0.468, 0.4973], ["O", 0.5006, 0.9972, 0.5945], ["O", 0.4152, 0.3923, 0.5549], ["Pr", 0.4369, 0.013, 0.9279], ["Hf", 0.4456, 0.872, 0.822], ["Hf", 0.7119, 0.1486, 0.927], ["O", 0.4893, 0.0324, 0.8222], ["O", 0.1264, 0.8338, 0.5265], ["O", 0.8227, 0.6374, 0.8207], ["O", 0.9463, 0.8776, 0.8199], ["O", 0.7324, 0.2838, 0.8946], ["Pr", 0.2101, 0.0163, 0.5118], ["O", 0.3938, 0.3582, 0.9736], ["Pr", 0.0107, 0.2397, 0.7638], ["O", 0.857, 0.747, 0.732], ["Pr", 0.6948, 0.9919, 0.6048], ["Pr", 0.7722, 0.125, 0.6818], ["O", 0.7181, 0.7999, 0.6145], ["O", 0.9406, 0.3998, 0.7217], ["O", 0.3759, 0.1789, 0.8974], ["Pr", 0.004, 0.8977, 0.5768], ["O", 0.244, 0.9441, 0.945], ["Pr", 0.6087, 0.6354, 0.6274], ["Pr", 0.3941, 0.7201, 0.5603], ["O", 0.9821, 0.5796, 0.8823], ["O", 0.7581, 0.4068, 0.567], ["O", 0.2027, 0.4417, 0.9356], ["Pr", 0.4799, 0.2641, 0.6845], ["O", 0.3513, 0.3921, 0.8438], ["O", 0.6292, 0.9303, 0.5219], ["Pr", 0.3133, 0.3124, 0.7832], ["O", 0.5757, 0.1813, 0.9615], ["O", 0.5009, 0.8751, 0.7602], ["Pr", 0.5284, 0.2171, 0.8513], ["O", 0.0887, 0.0976, 0.8836], ["O", 0.8167, 0.2797, 0.4747], ["O", 0.3542, 0.1352, 0.5445], ["Pr", 0.2393, 0.0498, 0.7267], ["O", 0.9845, 0.3023, 0.9517], ["Pr", 0.2575, 0.4184, 0.5916], ["Pr", 0.2565, 0.7486, 0.9194], ["Pr", 0.4646, 0.5631, 0.8281], ["O", 0.3737, 0.5878, 0.769], ["O", 0.9134, 0.8674, 0.9788], ["O", 0.5736, 0.4348, 0.475], ["O", 0.2826, 0.8554, 0.813], ["O", 0.1213, 0.9103, 0.755], ["O", 0.8479, 0.912, 0.4587], ["O", 0.9078, 0.2789, 0.6382], ["Pr", 0.0067, 0.5027, 0.9446], ["O", 0.3679, 0.3784, 0.4439], ["O", 0.9397, 0.0968, 0.7179], ["O", 0.4984, 0.2449, 0.7831], ["O", 0.0928, 0.6849, 0.9653], ["O", 0.8791, 0.3727, 0.8116], ["O", 0.5933, 0.1689, 0.5383], ["O", 0.6993, 0.1549, 0.8152], ["Pr", 0.191, 0.2394, 0.9184], ["O", 0.7947, 0.591, 0.6515], ["Pr", 0.1433, 0.4274, 0.704], ["O", 0.5651, 0.4489, 0.6592], ["O", 0.3557, 0.6106, 0.9519], ["Pr", 0.9234, 0.9232, 0.7545], ["O", 0.6285, 0.6689, 0.9738], ["O", 0.1407, 0.0525, 0.5765], ["O", 0.804, 0.5092, 0.9389], ["O", 0.9246, 0.7152, 0.5529], ["Pr", 0.4218, 0.2773, 0.5004], ["O", 0.5599, 0.7419, 0.8242], ["O", 0.8287, 0.9559, 0.5551], ["O", 0.8551, 0.0745, 0.9033], ["O", 0.3623, 0.9008, 0.5396], ["O", 0.6195, 0.0541, 0.8938], ["Pr", 0.4241, 0.5663, 0.7051], ["Pr", 0.1475, 0.5017, 0.8454], ["Pr", 0.9283, 0.2316, 0.8634], ["Pr", 0.0163, 0.9645, 0.9289], ["O", 0.116, 0.1249, 0.9753], ["O", 0.353, 0.3802, 0.7189], ["Pr", 0.9259, 0.5579, 0.7683], ["Pr", 0.3209, 0.0736, 0.6083], ["O", 0.1393, 0.2196, 0.7043], ["Pr", 0.7399, 0.7673, 0.5384], ["O", 0.6474, 0.1902, 0.6327], ["O", 0.9541, 0.1045, 0.8107], ["O", 0.6643, 0.9674, 0.6861], ["O", 0.7332, 0.9246, 0.7793], ["Pr", 0.7714, 0.4325, 0.6859], ["O", 0.4163, 0.7303, 0.6269], ["O", 0.4374, 0.8595, 0.882], ["O", 0.3807, 0.2582, 0.6256], ["O", 0.8902, 0.9962, 0.6385], ["O", 0.2152, 0.2286, 0.4825], ["O", 0.1925, 0.1484, 0.785], ["O", 0.9612, 0.4749, 0.4807], ["Pr", 0.4839, 0.8709, 0.6886], ["O", 0.7282, 0.5166, 0.7464], ["O", 0.5763, 0.7016, 0.6996], ["O", 0.747, 0.6611, 0.4801], ["Pr", 0.5815, 0.0624, 0.7627], ["Pr", 0.6082, 0.7555, 0.9095], ["O", 0.2039, 0.0098, 0.6616], ["Pr", 0.6985, 0.3383, 0.7817], ["O", 0.5735, 0.5753, 0.8917], ["Hf", 0.9024, 0.3305, 0.5834], ["O", 0.5799, 0.6568, 0.5614], ["O", 0.6699, 0.2548, 0.7183], ["Pr", 0.5754, 0.3088, 0.5879], ["O", 0.253, 0.5097, 0.6522], ["Hf", 0.942, 0.7313, 0.8531], ["Pr", 0.0762, 0.6433, 0.5247], ["O", 0.2328, 0.6039, 0.5694], ["Pr", 0.4056, 0.4661, 0.9142], ["O", 0.1244, 0.6222, 0.454], ["Pr", 0.0177, 0.2757, 0.4955], ["O", 0.1356, 0.4118, 0.7762], ["O", 0.0495, 0.3912, 0.5636], ["O", 0.9011, 0.2047, 0.5477], ["O", 0.6088, 0.4184, 0.8335], ["O", 0.3223, 0.7531, 0.7044], ["Pr", 0.8643, 0.7693, 0.6616], ["O", 0.4295, 0.0466, 0.477], ["O", 0.4802, 0.8394, 0.9593], ["Pr", 0.1241, 0.9861, 0.8284], ["O", 0.0605, 0.6574, 0.8091], ["Pr", 0.2059, 0.7036, 0.652], ["Pr", 0.775, 0.9809, 0.8431], ["Hf", 0.4896, 0.0167, 0.5337], ["O", 0.4321, 0.0781, 0.7092], ["O", 0.0374, 0.7789, 0.6322], ["Pr", 0.0428, 0.1176, 0.6533], ["O", 0.0736, 0.8282, 0.884], ["O", 0.0151, 0.0765, 0.4782], ["O", 0.6433, 0.114, 0.4491], ["O", 0.3055, 0.6093, 0.8704], ["Pr", 0.6715, 0.7357, 0.7634], ["Pr", 0.2101, 0.7266, 0.7631], ["O", 0.1134, 0.6216, 0.713], ["O", 0.801, 0.8011, 0.8807], ["Pr", 0.7732, 0.0795, 0.5046]]}, "structure_after_r2scan": {"lattice_angstrom": [[11.782, 0.0, 0.0], [0.0, 11.782, 0.0], [0.0, 0.0, 34.453]], "sites_fractional": [["Ga", 0.956, 0.9956, 0.4366], ["In", 0.2396, 0.2619, 0.4247], ["Ga", 0.0051, 0.5305, 0.4343], ["In", 0.2195, 0.7178, 0.4199], ["Ga", 0.512, 0.0451, 0.4303], ["In", 0.7388, 0.2396, 0.4214], ["Ga", 0.489, 0.4472, 0.4314], ["In", 0.7566, 0.7705, 0.4355], ["As", 0.0945, 0.3834, 0.3873], ["As", 0.3788, 0.1337, 0.3836], ["As", 0.1024, 0.8828, 0.3907], ["As", 0.3946, 0.6171, 0.3908], ["As", 0.6134, 0.3731, 0.3807], ["As", 0.8865, 0.1212, 0.3832], ["As", 0.6017, 0.8758, 0.3919], ["As", 0.8811, 0.6387, 0.3888], ["Ga", 0.9977, 0.2494, 0.3417], ["In", 0.2466, 0.9967, 0.3438], ["Ga", 0.9989, 0.7522, 0.3431], ["In", 0.2495, 0.4982, 0.3449], ["Ga", 0.4967, 0.2481, 0.3398], ["In", 0.7418, 0.9921, 0.3447], ["Ga", 0.499, 0.7508, 0.3447], ["In", 0.7553, 0.5069, 0.343], ["As", 0.1151, 0.125, 0.2992], ["As", 0.385, 0.375, 0.2992], ["As", 0.1151, 0.625, 0.2992], ["As", 0.385, 0.875, 0.2992], ["As", 0.6151, 0.125, 0.2992], ["As", 0.885, 0.375, 0.2992], ["As", 0.6151, 0.625, 0.2992], ["As", 0.885, 0.875, 0.2992], ["Ga", 0.0, 0.0, 0.2565], ["In", 0.25, 0.25, 0.2565], ["Ga", 0.0, 0.5, 0.2565], ["In", 0.25, 0.75, 0.2565], ["Ga", 0.5, 0.0, 0.2565], ["In", 0.75, 0.25, 0.2565], ["Ga", 0.5, 0.5, 0.2565], ["In", 0.75, 0.75, 0.2565], ["As", 0.1151, 0.375, 0.2137], ["As", 0.385, 0.125, 0.2137], ["As", 0.1151, 0.875, 0.2137], ["As", 0.385, 0.625, 0.2137], ["As", 0.6151, 0.375, 0.2137], ["As", 0.885, 0.125, 0.2137], ["As", 0.6151, 0.875, 0.2137], ["As", 0.885, 0.625, 0.2137], ["Ga", 0.0, 0.25, 0.171], ["In", 0.25, 0.0, 0.171], ["Ga", 0.0, 0.75, 0.171], ["In", 0.25, 0.5, 0.171], ["Ga", 0.5, 0.25, 0.171], ["In", 0.75, 0.0, 0.171], ["Ga", 0.5, 0.75, 0.171], ["In", 0.75, 0.5, 0.171], ["As", 0.1151, 0.125, 0.1282], ["As", 0.385, 0.375, 0.1282], ["As", 0.1151, 0.625, 0.1282], ["As", 0.385, 0.875, 0.1282], ["As", 0.6151, 0.125, 0.1282], ["As", 0.885, 0.375, 0.1282], ["As", 0.6151, 0.625, 0.1282], ["As", 0.885, 0.875, 0.1282], ["Ga", 0.0024, 0.9996, 0.0859], ["In", 0.252, 0.2489, 0.0831], ["Ga", 0.0021, 0.4961, 0.083], ["In", 0.2541, 0.7469, 0.0858], ["Ga", 0.5053, 0.9969, 0.0838], ["In", 0.7504, 0.252, 0.0833], ["Ga", 0.5048, 0.4992, 0.0847], ["In", 0.7535, 0.7436, 0.0843], ["As", 0.123, 0.3791, 0.0385], ["As", 0.3911, 0.1224, 0.0389], ["As", 0.1169, 0.8718, 0.0444], ["As", 0.389, 0.6231, 0.043], ["As", 0.6254, 0.3868, 0.0391], ["As", 0.8906, 0.1249, 0.0406], ["As", 0.6093, 0.8606, 0.041], ["As", 0.8842, 0.6165, 0.0379], ["Ga", 0.0218, 0.2337, 0.9969], ["In", 0.2333, 0.0078, 0.0006], ["Ga", 0.0052, 0.7482, 0.9996], ["In", 0.2811, 0.4921, 0.9937], ["Ga", 0.5024, 0.2651, 0.9991], ["In", 0.7904, 0.9461, 0.0116], ["Ga", 0.4957, 0.7217, 0.99], ["In", 0.728, 0.5286, 0.9873], ["O", 0.0701, 0.3567, 0.8793], ["Pr", 0.7468, 0.4873, 0.8682], ["Pr", 0.7416, 0.4619, 0.4989], ["O", 0.4536, 0.9536, 0.5909], ["O", 0.3967, 0.3787, 0.5569], ["Pr", 0.4323, 0.0051, 0.923], ["Hf", 0.4296, 0.8645, 0.8211], ["Hf", 0.7064, 0.1562, 0.9252], ["O", 0.4716, 0.0248, 0.8245], ["O", 0.0951, 0.8381, 0.5303], ["O", 0.8092, 0.6339, 0.8203], ["O", 0.9344, 0.8769, 0.8202], ["O", 0.7223, 0.2822, 0.8901], ["Pr", 0.1767, 0.0139, 0.5169], ["O", 0.4072, 0.3652, 0.9744], ["Pr", 0.9948, 0.2332, 0.7637], ["O", 0.8403, 0.7432, 0.7333], ["Pr", 0.6551, 0.9926, 0.5978], ["Pr", 0.7455, 0.1088, 0.6809], ["O", 0.6772, 0.8041, 0.6172], ["O", 0.9293, 0.3947, 0.7221], ["O", 0.3771, 0.1874, 0.9012], ["Pr", 0.971, 0.8916, 0.5809], ["O", 0.2413, 0.9416, 0.9436], ["Pr", 0.5876, 0.625, 0.629], ["Pr", 0.3756, 0.7401, 0.5685], ["O", 0.98, 0.5842, 0.8799], ["O", 0.7435, 0.4002, 0.5661], ["O", 0.2088, 0.4403, 0.9395], ["Pr", 0.4653, 0.2596, 0.6881], ["O", 0.3408, 0.382, 0.8434], ["O", 0.6068, 0.9216, 0.521], ["Pr", 0.2982, 0.3027, 0.783], ["O", 0.5933, 0.1763, 0.9675], ["O", 0.4794, 0.8647, 0.762], ["Pr", 0.5177, 0.2144, 0.8482], ["O", 0.085, 0.1041, 0.8832], ["O", 0.808, 0.2796, 0.475], ["O", 0.3331, 0.1193, 0.5449], ["Pr", 0.2223, 0.0417, 0.7255], ["O", 0.9793, 0.2967, 0.9515], ["Pr", 0.2365, 0.4279, 0.5914], ["Pr", 0.2458, 0.7463, 0.9154], ["Pr", 0.4511, 0.5527, 0.8259], ["O", 0.3506, 0.5936, 0.7697], ["O", 0.9126, 0.8659, 0.9787], ["O", 0.5662, 0.4167, 0.4764], ["O", 0.2648, 0.8539, 0.8152], ["O", 0.1008, 0.911, 0.7565], ["O", 0.8373, 0.9158, 0.4578], ["O", 0.8815, 0.2709, 0.6379], ["Pr", 0.0078, 0.4946, 0.9382], ["O", 0.3588, 0.3763, 0.4452], ["O", 0.9168, 0.0907, 0.7178], ["O", 0.4834, 0.2357, 0.7786], ["O", 0.0906, 0.6779, 0.9625], ["O", 0.8664, 0.3635, 0.8141], ["O", 0.5803, 0.1469, 0.5444], ["O", 0.6823, 0.148, 0.8122], ["Pr", 0.1909, 0.2416, 0.9181], ["O", 0.771, 0.5933, 0.6533], ["Pr", 0.1304, 0.4186, 0.7056], ["O", 0.559, 0.4275, 0.6525], ["O", 0.3675, 0.6252, 0.9541], ["Pr", 0.9007, 0.9202, 0.7552], ["O", 0.6203, 0.6532, 0.9679], ["O", 0.1154, 0.0488, 0.5814], ["O", 0.8042, 0.4987, 0.9349], ["O", 0.8996, 0.71, 0.5557], ["Pr", 0.4054, 0.2696, 0.5022], ["O", 0.544, 0.7323, 0.8261], ["O", 0.8026, 0.9493, 0.5543], ["O", 0.8504, 0.0761, 0.9112], ["O", 0.3388, 0.8845, 0.5228], ["O", 0.6142, 0.058, 0.8929], ["Pr", 0.3919, 0.5745, 0.7046], ["Pr", 0.1364, 0.5009, 0.8411], ["Pr", 0.926, 0.2329, 0.8663], ["Pr", 0.0224, 0.9697, 0.9292], ["O", 0.1219, 0.1266, 0.9746], ["O", 0.3354, 0.3812, 0.7197], ["Pr", 0.9141, 0.5619, 0.764], ["Pr", 0.3035, 0.0763, 0.611], ["O", 0.1208, 0.2126, 0.7043], ["Pr", 0.7131, 0.7608, 0.5403], ["O", 0.6064, 0.1592, 0.6344], ["O", 0.9355, 0.1032, 0.8135], ["O", 0.6571, 0.9474, 0.7008], ["O", 0.7154, 0.9144, 0.7845], ["Pr", 0.7578, 0.4274, 0.6857], ["O", 0.3979, 0.7149, 0.6362], ["O", 0.4203, 0.8484, 0.8819], ["O", 0.364, 0.2553, 0.6282], ["O", 0.8545, 0.9952, 0.6373], ["O", 0.2016, 0.232, 0.4835], ["O", 0.1764, 0.1446, 0.7846], ["O", 0.9521, 0.4748, 0.4809], ["Pr", 0.4679, 0.8612, 0.6889], ["O", 0.7184, 0.5112, 0.7464], ["O", 0.5558, 0.6878, 0.7021], ["O", 0.733, 0.659, 0.4814], ["Pr", 0.5665, 0.0492, 0.7633], ["Pr", 0.5973, 0.7474, 0.903], ["O", 0.1829, 0.0033, 0.6615], ["Pr", 0.6915, 0.3299, 0.7799], ["O", 0.5645, 0.5617, 0.8883], ["Hf", 0.8863, 0.3235, 0.5835], ["O", 0.5502, 0.6583, 0.5635], ["O", 0.6585, 0.2555, 0.7158], ["Pr", 0.5517, 0.3049, 0.5925], ["O", 0.2247, 0.5117, 0.6533], ["Hf", 0.9263, 0.7294, 0.8518], ["Pr", 0.0584, 0.6502, 0.5257], ["O", 0.2166, 0.6112, 0.5678], ["Pr", 0.4015, 0.4666, 0.914], ["O", 0.1138, 0.6276, 0.4556], ["Pr", 0.0062, 0.2779, 0.4974], ["O", 0.121, 0.4046, 0.7773], ["O", 0.0386, 0.3813, 0.5653], ["O", 0.8853, 0.2002, 0.5469], ["O", 0.5934, 0.4091, 0.8294], ["O", 0.2944, 0.7651, 0.7071], ["Pr", 0.8217, 0.7788, 0.6642], ["O", 0.4282, 0.0668, 0.4747], ["O", 0.4921, 0.8437, 0.9571], ["Pr", 0.1072, 0.9832, 0.8273], ["O", 0.0458, 0.6567, 0.8077], ["Pr", 0.1667, 0.7046, 0.6592], ["Pr", 0.7693, 0.9861, 0.8433], ["Hf", 0.4597, 0.0017, 0.5292], ["O", 0.4166, 0.0663, 0.7076], ["O", 0.0023, 0.7864, 0.6387], ["Pr", 0.0184, 0.1078, 0.6547], ["O", 0.0662, 0.8334, 0.884], ["O", 0.0053, 0.0783, 0.4782], ["O", 0.6434, 0.1116, 0.4467], ["O", 0.2953, 0.6009, 0.87], ["Pr", 0.6548, 0.7303, 0.7643], ["Pr", 0.1926, 0.7303, 0.7659], ["O", 0.093, 0.6171, 0.7164], ["O", 0.7846, 0.7992, 0.8795], ["Pr", 0.7551, 0.0768, 0.5051]]}, "definitions": "The barrier for holes is the channel's valence edge less the insulator's, and that for electrons is the insulator's conduction edge less the channel's. By our own rule, the glass's valence edge passes over one filled level for every 20 anions, which in oxides usually puts it 0.2 to 0.7 eV under the highest, and with nitrogen can put it further. Its conduction edge passes over up to as many empty levels that are spread over fewer than ten atoms.", "run_times": ["r²SCAN and HSE06 on the channel's crystal in our DFT code (8 atoms): 279 s on 16 vCPUs (AMD EPYC).", "melt, quench and vibrations of the glass with PET-MAD, 6 runs (97 atoms): 2,466 to 2,612 s each on 4 vCPUs (AMD EPYC).", "r²SCAN relaxation of the glass in our DFT code, 6 runs (97 atoms): 261 to 1,078 s each on 16 vCPUs (AMD EPYC, Intel Xeon).", "levels of the glass in our DFT code, once with HSE06 and twice with dielectric-dependent PBE0, 6 runs (97 atoms): 232 to 570 s each on 16 vCPUs (AMD EPYC, Intel Xeon).", "melt and quench of the insulator on the channel with PET-MAD, 10 runs (230 atoms): 628 to 1,775 s each on 16 vCPUs (AMD EPYC, Intel Xeon).", "r²SCAN relaxation of the stack in our DFT code, 10 runs (230 atoms): 394 to 1,621 s each on 16 vCPUs (AMD EPYC, Intel Xeon)."]}